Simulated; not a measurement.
{"step": "SiClI3* → SiI3* + Cl*", "face": "tetragonal MoSi₂(110)", "about": "Part of a network of reactions for the thermal atomic layer deposition of MoSi2 on itself. The slab was cut from the crystal at rev-vdW-DF2's lattice (a = 3.215, c = 7.867 Å), and is 6.8 Å thick, with its lowest 50% of atoms held and Mo and Si outermost. In rev-vdW-DF2 its surface energy is 8% above that of the lowest face that was tried, (112), at chemical potentials midway between those of the film's equilibria with its two neighbouring solids. In rev-vdW-DF2's tests of this slab with Cl, CO and an adatom, a finer k-mesh than the energies' moved an energy of adsorption by up to 0.005 eV (0.2%), a wider cell (where the site was the same) by 0.007 eV (0.3%), and more held layers by 0.04 eV (2.1%), where the percentages are of those energies' mean size. The film is taken to be this form of the crystal, though it may grow in another, or be amorphous.", "method": "Plane-wave PAW DFT in our DFT code. rev-vdW-DF2 made the structures and vibrations, from starts that learned potentials proposed, and r²SCAN+rVV10, optB88-vdW and RPBE are single points on those structures. optB88-vdW is close kin to rev-vdW-DF2, so their agreement shows little, and RPBE has no dispersion, so it binds large fragments too weakly. A star marks what is adsorbed. Each fragment is alone in its cell on a clean face, where a film that grows is crowded and rough. Energies are electronic, with no zero-point energy unless they say so. The slab is Mo28Si56, with its lowest 42 atoms held, in a cell of 1.25 nm² by 25 Å, with a dipole correction. Its k-mesh is 2×2 shifted for structures and 3×3 for energies, which are extrapolated from a Gaussian smearing of 0.2 eV. Each energy had a search for lower electronic states. rev-vdW-DF2's also tested for a magnet, and the other methods have spin only where it found one. Wavenumbers are with the slab held still, so by the reduced mass the stretch of a bond to one of its atoms is too low, by up to about half where that atom is much the lighter. Reactants and products are each at their lowest found, and apart, from runs that aren't among those timed here. For a metal complex that any cycle doses, a whole silane, H2, O2, O3 and N2O, that is only among the forms in which it lands from the gas. Free molecules and solids were relaxed in rev-vdW-DF2 too, in cells and meshes of their own, and each method has one cutoff for them and the slab. Atoms count as bonded within 1.22 times the sum of their covalent radii plus 0.1 Å, and hollows of different stacking aren't told apart.", "search": "The learned potential PET-MAD began 18 scans and 40 guesses with the bonds half made, and refined the lowest, which it also tried at 24 other places. Another learned potential climbed from 32 copies of the lowest tops. DFT tried 3 of the lowest paths, and a lower one may exist. Moves between sites and conformers are taken to be faster than the step. One calculator jumped between all these structures, which is the likely cause of any warning on its trajectory's energy.", "known_errors": ["Against 15 barriers of small molecules on Ru, Rh, Ir and NiAl, derived from measurements (three are those of functionals that match molecular beams, one of them RPBE), the mean absolute error was 0.41 eV (46% of the mean size) in rev-vdW-DF2, 0.50 (55%) in r²SCAN+rVV10, 0.35 (39%) in optB88-vdW and 0.16 (18%) in RPBE. On average rev-vdW-DF2 put the 7 from the gas 0.56 eV (77%) too low, the 5 splittings on the surface 0.29 eV (31%) too low and the 3 recombinations 0.28 eV (22%) too high. In rev-vdW-DF2, 29 differences between them of over 0.2 eV (0.87 on average) were 58% off, and 86% had the right sign. So rev-vdW-DF2 missed our pass mark (0.2 eV and 25%, with differences under 50% off and 85% right in sign). RPBE met it. Trends between faces are barely tested. No measured case had a halogen, a precursor or a large ligand, or was on Mo or a silicide.", "A random 162 steps were searched again on PET-MAD alone, about three times as hard and from another seed. In rev-vdW-DF2 its top was over 0.1 eV lower (about 14% of a typical barrier) in 24, and that much higher in 11. Only 10 of the lower ones were converged saddles that lead to the products, and those were at most 0.5 eV lower.", "As a test of the program alone, VASP made r²SCAN+rVV10 single points on the same structures for 1099 steps of smaller fragments without spin. Its barriers differed from our DFT code's by a mean 0.004 eV (0.6% of their mean size), and by at most 0.03."], "outcome": "The top is a saddle that was converged on DFT's forces, with a negative curvature along its mode. DFT relaxations from its two sides gave the structures before and after it. Those could stop at 0.05 eV/Å, so either may be a shelf and no true minimum.", "top_above_the_reactants_eV": {"rev-vdW-DF2": 0.53, "r²SCAN+rVV10": 0.57, "optB88-vdW": 0.52, "RPBE": 0.48, "range": "0.09 eV, 17% of their mean size (0.05 eV without RPBE)"}, "top_above_the_free_molecule_eV": {"rev-vdW-DF2": -2.62, "r²SCAN+rVV10": -2.43, "optB88-vdW": -2.64, "RPBE": -0.96, "range": "1.68 eV, 78% of their mean size (0.21 eV without RPBE)", "signs": "agree"}, "reaction_energy_eV": {"rev-vdW-DF2": -0.52, "r²SCAN+rVV10": -0.53, "optB88-vdW": -0.49, "RPBE": -0.58, "range": "0.09 eV, 17% of their mean size (0.04 eV without RPBE)", "signs": "agree"}, "rates": {"about": "By transition-state theory, at kT/h over the highest in free energy of the top and the two sides, with no tunnelling, diffusion or count of equivalent paths. Where two fragments meet, a constant is per site, and is to be multiplied by both coverages. The adsorbate's atoms vibrate harmonically on a rigid slab, with imaginary modes and those under 50 cm⁻¹ raised to that, which understates the entropy of what is loosely bound.", "°C": [200, 300, 400], "forward": {"rev-vdW-DF2_zero_point_change_to_the_top_eV": -0.01, "rev-vdW-DF2_prefactor_over_the_top_at_300_°C_per_s": "3.3e+12", "log10_rate_constant_per_s": {"rev-vdW-DF2": [7.0, 7.9, 8.6], "r²SCAN+rVV10": [6.5, 7.6, 8.3], "optB88-vdW": [7.1, 8.0, 8.7], "RPBE": [7.5, 8.4, 9.0], "range": [1.0, 0.8, 0.7], "range_without_RPBE": [0.6, 0.4, 0.4]}}, "backward": {"rev-vdW-DF2_zero_point_change_to_the_top_eV": 0.0, "rev-vdW-DF2_prefactor_over_the_top_at_300_°C_per_s": "1.4e+12", "log10_rate_constant_per_s": {"rev-vdW-DF2": [1.0, 2.9, 4.3], "r²SCAN+rVV10": [0.4, 2.4, 3.9], "optB88-vdW": [1.4, 3.3, 4.6], "RPBE": [0.9, 2.9, 4.3], "range": [1.0, 0.9, 0.7], "range_without_RPBE": [1.0, 0.9, 0.7]}}, "from_the_gas": {"about": "Of an ideal gas that is trapped at every collision, and then either leaves or takes this step, on 15 sites a nm².", "collisions_per_site_and_s_at_10_Pa": [3800.0, 3500.0, 3200.0], "log10_chance_per_collision": {"rev-vdW-DF2": [0.0, 0.0, 0.0], "r²SCAN+rVV10": [0.0, 0.0, 0.0], "optB88-vdW": [0.0, 0.0, 0.0], "RPBE": [0.0, 0.0, 0.0], "range": [0.0, 0.0, 0.0], "range_without_RPBE": [0.0, 0.0, 0.0]}}}, "in_rev-vdW-DF2": {"apart": {"SiClI3*": "Si to 1 Si; I to 1 Mo (×3)", "Cl*": "Cl to 1 Mo", "SiI3*": "I to 1 Mo (×2); Si to 1 Mo and 1 Si"}, "along_the_path": {"before": {"eV_against_the_top_on_the_structures_mesh": -0.27, "parting_Cl1–Si2_Å": 2.34, "bonded": "Cl to 1 Mo; Si to 1 Si; I to 1 Mo (×2)"}, "top": {"eV_against_the_top_on_the_structures_mesh": 0.0, "parting_Cl1–Si2_Å": 3.6, "bonded": "Cl to 1 Mo; Si to 1 Si; I to 1 Mo (×2)"}, "after": {"eV_against_the_top_on_the_structures_mesh": -0.17, "parting_Cl1–Si2_Å": 3.25, "bonded": "Cl to 1 Mo and 1 Si; Si to 1 Mo and 1 Si; I to 1 Mo (×2)"}}, "at_the_top": {"bonds_to_the_slab_Å": {"Cl1–Mo(s)": [2.48], "Si2–Si(s)": [2.49], "I3–Mo(s)": [2.87], "I4–Mo(s)": [2.87]}, "own_bonds_Å": {"Si2–I3": 2.64, "Si2–I4": 2.63, "Si2–I5": 2.51}, "bader_charge_e": -0.87, "bader_charges_e": {"Cl1": -0.6, "Si2": 0.78, "I3": -0.34, "I4": -0.34, "I5": -0.37}, "work_function_eV": {"clean": 4.45, "with_it": 4.86}, "d_band_centre_of_the_bonded_atoms_when_clean_eV": -0.11, "largest_move_of_a_slab_atom_Å": 0.17, "wavenumbers_cm-1": "23i 23 32 32 62 69 71 73 91 101 103 232 244 265 336", "structure_Å": "Cl1 0.00 0.00 2.30; Si2 -3.52 0.69 2.65; I3 -4.58 3.10 2.79; I4 -5.36 -1.19 2.80; I5 -2.45 0.50 4.91; Mo(s) -0.90 0.19 0.00; Si(s) -3.52 0.69 0.16; Mo(s) -4.42 3.18 -0.07; Mo(s) -5.28 -1.29 -0.06"}}, "run_times": ["a search for a fragment's poses with the learned potential PET-MAD (89 atoms): 1,315 s on 16 vCPUs (Intel Xeon).", "a search for a step's saddles with the learned potential PET-MAD (89 atoms): 1,506 s on 16 vCPUs (Intel Xeon).", "rev-vdW-DF2 search for a saddle and its ends in our DFT code, with the learned potential PET-MAD choosing the steps, 2 runs (89 atoms): 627 to 2,717 s each on 16 vCPUs (AMD EPYC, Intel Xeon).", "rev-vdW-DF2 relaxation of a slab in our DFT code (84 atoms): 23 s on 16 vCPUs (AMD EPYC).", "rev-vdW-DF2 single point on a slab in our DFT code, with a search for lower electronic states, 3 runs (84 to 89 atoms): 23 to 518 s each on 16 vCPUs (AMD EPYC).", "r²SCAN+rVV10 single point on a slab in our DFT code, with a search for lower electronic states, 2 runs (84 to 89 atoms): 89 to 206 s each on 16 vCPUs (AMD EPYC).", "optB88-vdW single point on a slab in our DFT code, with a search for lower electronic states, 2 runs (84 to 89 atoms): 34 to 85 s each on 16 vCPUs (AMD EPYC, Intel Xeon).", "RPBE single point on a slab in our DFT code, with a search for lower electronic states, 2 runs (84 to 89 atoms): 37 s each on 16 vCPUs (AMD EPYC).", "searches for saddles and their ends with a learned potential, and not DFT (89 atoms): 14 s on one shared H100.", "rev-vdW-DF2 force constants of an adsorbate by finite differences in our DFT code (89 atoms): 635 s on 16 vCPUs (Intel Xeon)."]}